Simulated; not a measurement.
{"formula": "Hg2SnF6", "space_group": "P-1", "property": "relaxed structure and formation energy", "method": {"name": "r²SCAN+rVV10", "program": "our DFT code", "known_error": "On crystals of molecules or chains in our tests, it missed measured formation enthalpies by 0.07 eV per atom and volumes by 3% on average; but in 131 F-rich crystals, r²SCAN+rVV10, mostly without a U, made every volume smaller than the measured one, by 6% on average. Its competing phases and elements may have used any of our builds. Put on one zero, their energies agreed within 0.13 meV per atom in nine of ten, but about one magnetic run in fifty ended in another state."}, "notes": ["The values with spin–orbit coupling rest on a further run, with no atom moved. All the others leave it out. In our tests on six compounds, our DFT code and VASP differed by 0.01 eV per atom on average in the coupling's effect on the formation energy.", "The hull is built from a list of measured and predicted phases of these elements, in the same method. Most of those were relaxed by a learned potential and then loosely by DFT, which in a few left the potential's cell as it was.", "A label such as F1 counts that element's sites, in the structure's order.", "The gap of a halide in r²SCAN+rVV10 is typically 25 to 35% too narrow, by our tests."], "caution": "Some of these results are doubtful; see the notes after them.", "values": {"formation_energy_eV_per_atom": -2.155, "energy_above_hull_meV_per_atom": 0, "cohesive_energy_eV_per_atom": 3.3, "band_gap_eV": 2.65, "gap_is_direct": false, "least_direct_gap_eV": 3.09, "density_g_per_cm3": 7.33, "volume_Å3_per_atom": 15.96, "magnetic_order": "none", "formation_energy_with_spin_orbit_eV_per_atom": -2.141, "band_gap_with_spin_orbit_eV": 2.63, "least_direct_gap_with_spin_orbit_eV": 3.07, "dimensions_of_bonding": 1, "is_polar": false, "nearest_neighbours_Å": {"Sn–F": 1.95, "Hg–F": 2.21}, "neighbours": {"Hg": "4 F (1 at 2.21 and 3 at 2.57 to 2.69 Å) and 1 Hg at 2.52 Å [HgF₄, all to one side, with angles of 74 to 150°; 1 more F at 2.86 Å]", "Sn": "6 F (2 at 1.95, 2 at 1.97 and 2 at 2.02 Å) [SnF₆ octahedron]", "F1": "1 Sn at 1.97 Å and 2 Hg at 2.62 and 2.69 Å", "F2": "1 Sn at 2.02 Å and 1 Hg at 2.21 Å (Sn–F–Hg 134°)", "F3": "1 Sn at 1.95 Å and 1 Hg at 2.57 Å (Sn–F–Hg 147°)"}, "shortest_distances_of_other_pairs_Å": {"Hg–Sn": 3.9}, "lowest_mixture_of_other_formulas": [{"formula": "Hg3SnF6", "space_group": "C2/m", "share_of_atoms": 0.556, "formation_energy_eV_per_atom": -1.959, "structure_is_from": "our own calculations"}, {"formula": "HgSnF6", "space_group": "R-3", "share_of_atoms": 0.444, "formation_energy_eV_per_atom": -2.332, "structure_is_from": "the Materials Project"}], "energy_above_that_mixture_meV_per_atom": -30}, "structure": {"cell": {"a": 5.176, "b": 5.853, "c": 4.986, "alpha": 79.82, "beta": 95.21, "gamma": 77.13}, "sites": [["Hg", "2i", 0.3824, 0.3493, 0.4277], ["Sn", "1a", 0, 0, 0], ["F", "2i", 0.0568, 0.3013, 0.796], ["F", "2i", 0.1924, 0.062, 0.3402], ["F", "2i", 0.3443, 0.8214, 0.9292]], "relaxed_in": "r²SCAN+rVV10", "before_relaxation": {"source": "a guess, made by putting other elements into another crystal's structure, and relaxing or resizing it with learned potentials", "space_group": "P-1", "cell": {"a": 5.242, "b": 5.41, "c": 5.813, "alpha": 84.45, "beta": 87.47, "gamma": 75.25}, "sites": [["Hg", "2i", 0.3599, 0.4092, 0.3752], ["Sn", "1a", 0, 0, 0], ["F", "2i", 0.0778, 0.2534, 0.7583], ["F", "2i", 0.1144, 0.1783, 0.2484], ["F", "2i", 0.3576, 0.7747, 0.9765]]}}, "notes_on_the_results": {"notes": ["DFT reaches this structure both by itself and after a learned potential has taken the relaxation's first steps. No distortion of lower symmetry was looked for, except any that an order of spins or orbitals brings, so the crystal may be unstable against one.", "The crystal's relaxation moved far from the starting structure.", "Through its 4 F, Hg shares an edge with 1 Hg, and corners with 4 Sn. Through its 6 F, Sn shares corners with 8 Hg.", "The strongest bonds, judged by their lengths, form chains, and the shortest contact between those is Hg–F at 2.57 Å.", "The formation energy is relative to solid Hg, grey Sn and F₂ molecules.", "No moments survive from a start with parallel spins.", "The band gap is indirect, from the zone-boundary point k = (0.5, 0, −0.5) to the zone-boundary point k = (0, 0.5, 0). The least direct gap lies at the zone-boundary point k = (0, 0.5, 0). Here k is in the reciprocal axes of the conventional cell."]}, "run_times": {"relaxation_and_ground_state": ["The learned potential PET-MAD, first guess at the structure, which DFT may not use (9 atoms): 14 s on 4 vCPUs (Intel Xeon).", "Our DFT code, r²SCAN+rVV10 single point, 3 runs (9 atoms): from 7 s (48 k-points) to 13 s (60 k-points, spin-polarised) on 4 vCPUs (AMD EPYC), summing to 33 s.", "Our DFT code, r²SCAN+rVV10 relaxation, 4 runs (9 atoms): from 8 s (36 k-points, 10 steps) to 18 s (75 k-points, 10 steps) on 16 vCPUs (AMD EPYC), summing to 49 s.", "Our DFT code, r²SCAN+rVV10 single point with band energies, 2 runs (9 atoms, 75 k-points): 6 s (bands at 75 k-points) and 7 s (bands at 261 k-points) on 16 vCPUs (AMD EPYC).", "Our DFT code, r²SCAN+rVV10 single point with band energies (9 atoms, 75 k-points, bands at 15 k-points): 12 s on 4 vCPUs (AMD EPYC).", "Our DFT code, r²SCAN+rVV10+SOC single point with band energies (9 atoms, 48 k-points, bands at 14 k-points): 10 s on 16 vCPUs (AMD EPYC).", "Together these used 23 vCPU-minutes."]}}